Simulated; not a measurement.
{"material": "amorphous Zr₀.₇P₀.₃O₁.₃₁N₀.₅₆ on monolayer WSe₂", "family": "amorphous insulators on monolayer channels", "design": {"channel": "WSe2", "host": "Zr", "guest": "P", "share": 0.3, "nitrogen": 0.3}, "what": "one periodic stack of amorphous Zr₀.₇P₀.₃O₁.₃₁N₀.₅₆ and monolayer WSe₂, with two interfaces", "formula": "W12Zr30H8N25O59P13Se24", "method": "A stack is periodic, with one perfect trigonal prismatic sheet of 12 formula units between the two faces of a film of the insulator. The film was melted and quenched alone by the learned potential PET-MAD, with every mass set to 25 u, and four hydrogens on each face, which extra anions balance (two H₂O in an oxide). Restraints kept it within 21 Å, the anions apart, and each hydrogen on an anion near its face. That potential, with D3's dispersion, laid the sheet on the film and set the stack's height. Then r²SCAN+rVV10 relaxed its atoms for up to about eight steps at Γ, and r²SCAN at one other k-point lined up the sheet and the film's middle by the potentials at their atoms. The insulator's edges are medians over 6 cells of the glass alone, which PET-MAD quenched and r²SCAN relaxed. They are from PBE0 with 1/ε∞ of exact exchange, in one snapshot of PET-MAD's zero-point and 300 K vibrations. The sheet is cut from the 2H crystal, as r²SCAN+rVV10 relaxes that. Its edges are the free sheet's in HSE06, each moved as spin–orbit coupling moves r²SCAN's. The code is our DFT code, but for the crystal, the spin–orbit shifts and the glass's ε∞, which are VASP's.", "check_against_measurements": {"summary": "This method failed its check, against 20 barriers for holes by photoemission on MoS₂ and WS₂ of one or more layers. A change of insulator was 1.31 eV off (root mean square), where 0.5 was allowed and predicting no change gives 1.28. The values were 1.0 eV off, and the worst, one each of TiO₂ and ZnO, 2.5 eV. Three changes of channel on silica were 0.95 eV off, against 0.57. Six conduction edges by internal photoemission were from 0.4 eV too low to 1.4 eV too high. These figures are from before hydrogen was tethered to the anions in the melt. The channel's gap, which the barrier for electrons subtracts, is unchecked, as are the density, the permittivity and the bonds.", "properties": {}}, "caveats": ["The barriers rest on the dipoles of the film's faces, which the potential and the assumed amount of hydrogen set, and the standard errors leave that out. The potential feels no long-range field, and nothing keeps a film unpolarised. So a stack's barriers are for the film's middle, between faces whose own can differ by 2 eV. An insulator that is grown on a sheet may meet it quite differently, and its screening of the sheet's gap isn't included.", "A stack has a gap if r²SCAN gives it over 0.3 eV at its one k-point. The others are averaged in, and the mean is unsound if they are the majority.", "By our own rule, a cell is partly crystallised if its cations' strongest Bragg peak is over half a perfect crystal's. Glassy ones have 0.15 to 0.4 of it, and some lie between.", "The hybrid's gaps of these glasses can miss those of real films by about 2 eV either way. Silica's is 9.9 eV against a measured 8.9 (Afanas'ev and Stesmans, 2000).", "The quick quench leaves defects in some films, such as molecules of water, or silicon with under four anions."], "this_stack": {"electron_barrier_ev": 1.58, "hole_barrier_ev": 1.14, "r2scan_gap_at_one_k_point_ev": 0.036}, "mean_of_all_stacks": {"electron_barrier_ev": 0.914, "hole_barrier_ev": 1.806, "percent_with_a_gap": 75.0}, "partly_crystallised": false, "strongest_bragg_peak_of_the_cations": 0.223, "closest_pair_across_without_hydrogen": {"atoms": "Se–O", "angstrom": 3.02}, "hydrogens_on_no_anion": 0, "oxygens_with_two_or_more_hydrogens": 0, "quench_ps": 14.4, "structure_from_learned_potential": {"lattice_angstrom": [[11.424, 0.0, 0.0], [-5.712, 9.894, 0.0], [0.0, 0.0, 25.319]], "sites_fractional": [["W", 0.1517, 0.6739, 0.0606], ["Se", 0.8191, 0.3405, 0.9955], ["Se", 0.8177, 0.3397, 0.1267], ["W", 0.3165, 0.0069, 0.0597], ["Se", 0.9848, 0.6737, 0.9955], ["Se", 0.986, 0.6747, 0.1268], ["W", 0.1507, 0.1732, 0.0609], ["Se", 0.8182, 0.8407, 0.9954], ["Se", 0.8178, 0.8398, 0.127], ["W", 0.3184, 0.5067, 0.061], ["Se", 0.9828, 0.1728, 0.9966], ["Se", 0.9843, 0.1728, 0.1274], ["W", 0.4851, 0.8403, 0.0602], ["Se", 0.1512, 0.5058, 0.9955], ["Se", 0.1524, 0.508, 0.1267], ["W", 0.4846, 0.34, 0.0607], ["Se", 0.1498, 0.0073, 0.9946], ["Se", 0.1518, 0.0075, 0.1262], ["W", 0.6515, 0.6737, 0.0611], ["Se", 0.318, 0.3396, 0.9952], ["Se", 0.3182, 0.3398, 0.1266], ["W", 0.817, 0.0061, 0.0617], ["Se", 0.4851, 0.6727, 0.9951], ["Se", 0.4846, 0.6744, 0.1266], ["W", 0.6518, 0.1734, 0.0608], ["Se", 0.3179, 0.8397, 0.9944], ["Se", 0.3186, 0.8424, 0.1249], ["W", 0.8189, 0.507, 0.0613], ["Se", 0.4857, 0.1741, 0.9947], ["Se", 0.4826, 0.1716, 0.1255], ["W", 0.9848, 0.841, 0.0611], ["Se", 0.6524, 0.507, 0.9956], ["Se", 0.6513, 0.5062, 0.1267], ["W", 0.9847, 0.34, 0.0616], ["Se", 0.6526, 0.0074, 0.995], ["Se", 0.6496, 0.0063, 0.1266], ["Zr", 0.0295, 0.9569, 0.749], ["Zr", 0.7924, 0.9384, 0.2979], ["N", 0.6993, 0.0424, 0.7941], ["P", 0.6538, 0.499, 0.7052], ["O", 0.4079, 0.0768, 0.8061], ["O", 0.7915, 0.0753, 0.3617], ["O", 0.9664, 0.3107, 0.5513], ["Zr", 0.6443, 0.8415, 0.5567], ["O", 0.403, 0.5836, 0.739], ["Zr", 0.9726, 0.0236, 0.5026], ["O", 0.7818, 0.3748, 0.5228], ["P", 0.7159, 0.6251, 0.6047], ["Zr", 0.4884, 0.9752, 0.7615], ["P", 0.9777, 0.2854, 0.4926], ["O", 0.2559, 0.0851, 0.7326], ["Zr", 0.0347, 0.8884, 0.5947], ["O", 0.0008, 0.0517, 0.3113], ["N", 0.7912, 0.5001, 0.7048], ["N", 0.6592, 0.7952, 0.797], ["N", 0.7224, 0.3002, 0.6209], ["N", 0.3741, 0.3314, 0.5084], ["O", 0.6981, 0.0084, 0.2549], ["O", 0.5645, 0.9486, 0.4508], ["Zr", 0.1315, 0.8168, 0.4824], ["P", 0.2914, 0.8704, 0.2597], ["O", 0.9637, 0.4006, 0.6877], ["N", 0.5201, 0.1225, 0.3494], ["O", 0.4142, 0.9309, 0.6234], ["O", 0.9841, 0.7818, 0.7329], ["N", 0.3759, 0.4609, 0.3636], ["O", 0.9501, 0.9949, 0.4219], ["Zr", 0.0592, 0.4162, 0.6189], ["N", 0.8519, 0.1548, 0.4672], ["N", 0.8942, 0.2275, 0.8568], ["N", 0.7155, 0.2813, 0.4189], ["Zr", 0.548, 0.548, 0.4899], ["O", 0.6383, 0.2675, 0.2321], ["O", 0.0093, 0.7241, 0.326], ["Zr", 0.2761, 0.7642, 0.5848], ["Zr", 0.7182, 0.9223, 0.4201], ["O", 0.8166, 0.2789, 0.3066], ["N", 0.4692, 0.1458, 0.4471], ["O", 0.5382, 0.7016, 0.4552], ["O", 0.6859, 0.0448, 0.5572], ["Zr", 0.7713, 0.3035, 0.7021], ["Zr", 0.318, 0.0062, 0.6702], ["O", 0.1941, 0.6818, 0.5142], ["P", 0.9741, 0.1481, 0.8544], ["O", 0.2086, 0.0191, 0.4566], ["Zr", 0.0414, 0.8842, 0.2877], ["O", 0.3732, 0.7819, 0.8058], ["O", 0.7524, 0.1181, 0.6722], ["N", 0.266, 0.818, 0.4252], ["O", 0.5167, 0.1335, 0.5468], ["O", 0.1047, 0.6196, 0.7389], ["O", 0.5054, 0.8367, 0.7157], ["Zr", 0.8957, 0.2757, 0.3834], ["O", 0.2842, 0.8457, 0.3215], ["O", 0.991, 0.4057, 0.4598], ["N", 0.1799, 0.8955, 0.2356], ["O", 0.5244, 0.1051, 0.6992], ["O", 0.3048, 0.8717, 0.7261], ["O", 0.2665, 0.3302, 0.6902], ["N", 0.0993, 0.3103, 0.3707], ["N", 0.5349, 0.3548, 0.3789], ["O", 0.6904, 0.8146, 0.3561], ["O", 0.4414, 0.7784, 0.5457], ["Zr", 0.9893, 0.6368, 0.6826], ["Zr", 0.8576, 0.0257, 0.6528], ["O", 0.9933, 0.6696, 0.4356], ["N", 0.1099, 0.2621, 0.4877], ["N", 0.9157, 0.0149, 0.8194], ["P", 0.2553, 0.3666, 0.5165], ["O", 0.9819, 0.8472, 0.5161], ["Zr", 0.838, 0.4812, 0.4486], ["Zr", 0.6041, 0.0945, 0.6155], ["Zr", 0.6091, 0.7357, 0.7135], ["O", 0.4373, 0.9794, 0.2473], ["Zr", 0.4005, 0.399, 0.7465], ["N", 0.632, 0.6509, 0.5598], ["P", 0.5642, 0.2314, 0.3969], ["N", 0.9546, 0.5263, 0.5994], ["N", 0.2449, 0.5831, 0.3976], ["O", 0.1586, 0.0064, 0.8161], ["O", 0.3323, 0.1463, 0.6173], ["Zr", 0.6215, 0.1211, 0.2796], ["Zr", 0.1007, 0.124, 0.3776], ["O", 0.2135, 0.5061, 0.3041], ["O", 0.2845, 0.7357, 0.2362], ["O", 0.3176, 0.5135, 0.4963], ["O", 0.8865, 0.9697, 0.5797], ["Zr", 0.2932, 0.6825, 0.7273], ["Zr", 0.1116, 0.664, 0.3715], ["Zr", 0.357, 0.7084, 0.4618], ["O", 0.5331, 0.3515, 0.7059], ["O", 0.1454, 0.8205, 0.6417], ["N", 0.3439, 0.2688, 0.8062], ["P", 0.2976, 0.1174, 0.7953], ["O", 0.1882, 0.0187, 0.3477], ["O", 0.6985, 0.5334, 0.4606], ["Zr", 0.3286, 0.9962, 0.3879], ["Zr", 0.64, 0.1304, 0.4868], ["Zr", 0.1947, 0.2131, 0.629], ["O", 0.2307, 0.9142, 0.551], ["O", 0.6504, 0.1697, 0.8692], ["O", 0.1413, 0.0937, 0.5547], ["N", 0.6285, 0.5863, 0.6599], ["O", 0.8611, 0.8346, 0.2573], ["O", 0.768, 0.8876, 0.4932], ["N", 0.1059, 0.1903, 0.8844], ["O", 0.6186, 0.5603, 0.7543], ["P", 0.7713, 0.9486, 0.7865], ["Zr", 0.3433, 0.13, 0.5205], ["P", 0.8015, 0.4241, 0.582], ["O", 0.6653, 0.8486, 0.638], ["O", 0.9432, 0.4767, 0.3738], ["O", 0.2236, 0.6128, 0.6417], ["P", 0.2305, 0.4599, 0.3636], ["O", 0.2252, 0.3759, 0.5775], ["P", 0.7575, 0.1857, 0.8256], ["N", 0.8691, 0.7231, 0.62], ["N", 0.8242, 0.932, 0.7287], ["O", 0.0174, 0.221, 0.64], ["O", 0.0557, 0.0175, 0.6646], ["O", 0.7058, 0.49, 0.5809], ["P", 0.3871, 0.3329, 0.3786], ["O", 0.7621, 0.2881, 0.7858], ["H", 0.8333, 0.369, 0.3], ["H", 0.5599, 0.2752, 0.2249], ["H", 0.1727, 0.4295, 0.2806], ["H", 0.1924, 0.6664, 0.2301], ["H", 0.1428, 0.2823, 0.9017], ["H", 0.3026, 0.7796, 0.8273], ["H", 0.586, 0.7729, 0.8242], ["H", 0.5731, 0.1732, 0.8547]]}, "structure_after_r2scan": {"lattice_angstrom": [[11.424, 0.0, 0.0], [-5.712, 9.894, 0.0], [0.0, 0.0, 25.319]], "sites_fractional": [["W", 0.1397, 0.6867, 0.0632], ["Se", 0.8055, 0.3528, 0.9966], ["Se", 0.8055, 0.3519, 0.1291], ["W", 0.3034, 0.0196, 0.0621], ["Se", 0.9724, 0.686, 0.9973], ["Se", 0.973, 0.6857, 0.1299], ["W", 0.1386, 0.185, 0.0624], ["Se", 0.8056, 0.8525, 0.9973], ["Se", 0.8044, 0.8522, 0.1296], ["W", 0.3059, 0.5199, 0.0631], ["Se", 0.9705, 0.1844, 0.9973], ["Se", 0.9721, 0.1849, 0.1293], ["W", 0.4718, 0.8515, 0.0623], ["Se", 0.1384, 0.5186, 0.9971], ["Se", 0.1381, 0.5182, 0.1289], ["W", 0.4714, 0.3509, 0.0628], ["Se", 0.1363, 0.0178, 0.9961], ["Se", 0.1386, 0.019, 0.1295], ["W", 0.6392, 0.6854, 0.0632], ["Se", 0.3053, 0.3526, 0.997], ["Se", 0.3049, 0.3519, 0.1288], ["W", 0.8038, 0.0188, 0.0635], ["Se", 0.473, 0.6852, 0.9967], ["Se", 0.4726, 0.6865, 0.1293], ["W", 0.6394, 0.1857, 0.0628], ["Se", 0.3047, 0.8525, 0.9963], ["Se", 0.3059, 0.8555, 0.1279], ["W", 0.8053, 0.5188, 0.0631], ["Se", 0.4725, 0.1856, 0.9964], ["Se", 0.4711, 0.184, 0.1286], ["W", 0.9719, 0.852, 0.0636], ["Se", 0.6388, 0.5183, 0.9971], ["Se", 0.6381, 0.5177, 0.1293], ["W", 0.9709, 0.3509, 0.0629], ["Se", 0.6386, 0.0185, 0.9965], ["Se", 0.6365, 0.018, 0.1291], ["Zr", 0.0344, 0.956, 0.7482], ["Zr", 0.7983, 0.9339, 0.2966], ["N", 0.7029, 0.0433, 0.7943], ["P", 0.666, 0.5042, 0.7057], ["O", 0.4101, 0.0714, 0.8056], ["O", 0.7851, 0.0662, 0.3615], ["O", 0.9683, 0.3088, 0.5518], ["Zr", 0.6443, 0.8389, 0.5569], ["O", 0.411, 0.5833, 0.7383], ["Zr", 0.971, 0.0227, 0.5021], ["O", 0.7862, 0.373, 0.5227], ["P", 0.7134, 0.6207, 0.6023], ["Zr", 0.4934, 0.9736, 0.7609], ["P", 0.9778, 0.2817, 0.4931], ["O", 0.2591, 0.0816, 0.7323], ["Zr", 0.0367, 0.8877, 0.5934], ["O", 0.0037, 0.0442, 0.3125], ["N", 0.8036, 0.5067, 0.7053], ["N", 0.667, 0.798, 0.7977], ["N", 0.7209, 0.3011, 0.6209], ["N", 0.3742, 0.3267, 0.5092], ["O", 0.709, 0.0088, 0.2529], ["O", 0.5638, 0.9419, 0.4505], ["Zr", 0.131, 0.8143, 0.4804], ["P", 0.3006, 0.8601, 0.258], ["O", 0.9606, 0.3995, 0.687], ["N", 0.5238, 0.1164, 0.3483], ["O", 0.4145, 0.9274, 0.6221], ["O", 0.995, 0.7827, 0.7305], ["N", 0.3794, 0.4568, 0.3638], ["O", 0.9478, 0.9901, 0.4216], ["Zr", 0.06, 0.413, 0.6192], ["N", 0.8522, 0.1496, 0.4686], ["N", 0.8981, 0.2298, 0.8571], ["N", 0.7162, 0.2746, 0.4183], ["Zr", 0.5455, 0.5421, 0.4876], ["O", 0.639, 0.261, 0.2317], ["O", 0.0103, 0.7179, 0.3231], ["Zr", 0.2769, 0.7607, 0.5829], ["Zr", 0.7167, 0.9103, 0.4189], ["O", 0.826, 0.2743, 0.3059], ["N", 0.4686, 0.1401, 0.4459], ["O", 0.5385, 0.6969, 0.4517], ["O", 0.6846, 0.0405, 0.5578], ["Zr", 0.7662, 0.3036, 0.7023], ["Zr", 0.316, 0.9982, 0.6697], ["O", 0.1935, 0.6785, 0.5124], ["P", 0.9807, 0.1536, 0.8544], ["O", 0.2055, 0.0164, 0.4525], ["Zr", 0.0476, 0.8795, 0.2847], ["O", 0.3798, 0.7812, 0.8054], ["O", 0.7555, 0.1197, 0.671], ["N", 0.2657, 0.812, 0.4233], ["O", 0.5182, 0.1312, 0.5457], ["O", 0.112, 0.6139, 0.7413], ["O", 0.5106, 0.8357, 0.7151], ["Zr", 0.8976, 0.2674, 0.3835], ["O", 0.2837, 0.8336, 0.3193], ["O", 0.9909, 0.4005, 0.4592], ["N", 0.1882, 0.8862, 0.2332], ["O", 0.5262, 0.1028, 0.6983], ["O", 0.308, 0.8673, 0.7251], ["O", 0.2822, 0.3274, 0.6886], ["N", 0.1026, 0.3007, 0.371], ["N", 0.5361, 0.3471, 0.3769], ["O", 0.6988, 0.8072, 0.3546], ["O", 0.4411, 0.7718, 0.5445], ["Zr", 0.0016, 0.6334, 0.6835], ["Zr", 0.8612, 0.0291, 0.6526], ["O", 0.9918, 0.6636, 0.4351], ["N", 0.1095, 0.2574, 0.4881], ["N", 0.9221, 0.0202, 0.8193], ["P", 0.2557, 0.3631, 0.5161], ["O", 0.984, 0.8455, 0.5155], ["Zr", 0.8377, 0.4741, 0.4484], ["Zr", 0.603, 0.0943, 0.615], ["Zr", 0.6166, 0.7374, 0.7133], ["O", 0.4457, 0.9705, 0.247], ["Zr", 0.4114, 0.3991, 0.7464], ["N", 0.6255, 0.6442, 0.5586], ["P", 0.5656, 0.2255, 0.3959], ["N", 0.9552, 0.5247, 0.5998], ["N", 0.2441, 0.5775, 0.3936], ["O", 0.162, 0.0057, 0.8158], ["O", 0.3346, 0.1406, 0.617], ["Zr", 0.6292, 0.1178, 0.279], ["Zr", 0.1066, 0.114, 0.3788], ["O", 0.2128, 0.4853, 0.3004], ["O", 0.2981, 0.729, 0.2334], ["O", 0.3183, 0.508, 0.4935], ["O", 0.8908, 0.973, 0.5794], ["Zr", 0.2994, 0.6795, 0.7276], ["Zr", 0.108, 0.6568, 0.3709], ["Zr", 0.3558, 0.7027, 0.4597], ["O", 0.5505, 0.354, 0.7085], ["O", 0.1464, 0.8165, 0.6389], ["N", 0.352, 0.2671, 0.8052], ["P", 0.3017, 0.1145, 0.7945], ["O", 0.1941, 0.0129, 0.3441], ["O", 0.6953, 0.5228, 0.4608], ["Zr", 0.3313, 0.99, 0.3861], ["Zr", 0.6394, 0.1226, 0.4859], ["Zr", 0.2008, 0.2118, 0.6275], ["O", 0.2346, 0.9123, 0.548], ["O", 0.6546, 0.1684, 0.8702], ["O", 0.1438, 0.0904, 0.554], ["N", 0.634, 0.5849, 0.6594], ["O", 0.8708, 0.8366, 0.2531], ["O", 0.7667, 0.8816, 0.4934], ["N", 0.1142, 0.1971, 0.8833], ["O", 0.631, 0.5671, 0.7538], ["P", 0.7771, 0.9517, 0.787], ["Zr", 0.3452, 0.1261, 0.5188], ["P", 0.8026, 0.4232, 0.5814], ["O", 0.6709, 0.8466, 0.6379], ["O", 0.9428, 0.4691, 0.3728], ["O", 0.22, 0.6112, 0.6423], ["P", 0.2322, 0.4515, 0.3619], ["O", 0.2274, 0.3758, 0.5769], ["P", 0.7608, 0.1866, 0.8259], ["N", 0.8667, 0.7232, 0.617], ["N", 0.8295, 0.9354, 0.7288], ["O", 0.0256, 0.2232, 0.6429], ["O", 0.0601, 0.0165, 0.6639], ["O", 0.7082, 0.49, 0.5779], ["P", 0.3884, 0.3267, 0.3774], ["O", 0.7639, 0.2881, 0.7862], ["H", 0.845, 0.366, 0.3007], ["H", 0.5871, 0.3058, 0.2362], ["H", 0.1598, 0.3991, 0.2829], ["H", 0.2172, 0.6449, 0.2423], ["H", 0.1562, 0.2921, 0.8983], ["H", 0.3084, 0.779, 0.8266], ["H", 0.594, 0.7762, 0.825], ["H", 0.5752, 0.169, 0.8563]]}, "definitions": "The barrier for holes is the channel's valence edge less the insulator's, and that for electrons is the insulator's conduction edge less the channel's. By our own rule, the glass's valence edge passes over one filled level for every 20 anions, which in oxides usually puts it 0.2 to 0.7 eV under the highest, and with nitrogen can put it further. Its conduction edge passes over up to as many empty levels that are spread over fewer than ten atoms.", "run_times": ["r²SCAN and HSE06 on the channel in our DFT code, 2 runs (3 to 12 atoms): 24 to 45 s each on 16 vCPUs (AMD EPYC, Intel Xeon).", "melt, quench and vibrations of the glass with PET-MAD, 6 runs (106 atoms): 2,125 to 3,042 s each on 4 vCPUs (AMD EPYC).", "r²SCAN relaxation of the glass in our DFT code, 6 runs (106 atoms): 198 to 1,381 s each on 16 vCPUs (AMD EPYC, Intel Xeon).", "levels of the glass in our DFT code, once with HSE06 and twice with dielectric-dependent PBE0, 6 runs (106 atoms): 187 to 373 s each on 16 vCPUs (AMD EPYC).", "melt and quench of the film with PET-MAD, 16 runs (135 atoms): 894 to 3,313 s each on 4 vCPUs (AMD EPYC, Intel Xeon).", "relaxation of the sheet on the film with PET-MAD and D3, 16 runs (171 atoms): 545 to 846 s each on 4 vCPUs (AMD EPYC).", "r²SCAN+rVV10 relaxation of the stack in our DFT code, 16 runs (171 atoms): 83 to 213 s each on 16 vCPUs (AMD EPYC, Intel Xeon)."]}